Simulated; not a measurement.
{"formula": "ZnPtF6", "space_group": "R-3", "property": "lattice thermal conductivity", "of": {"temperature_K": 600}, "method": {"name": "the phonons' Boltzmann equation with three-phonon, four-phonon and isotope scattering, and wave-like tunnelling between branches, on forces from r²SCAN", "program": "The DFT code, phono3py 4.13 and FourPhonon 1.3, with our own scripts for the force constants", "known_error": "In our test of r²SCAN near 300 K on 7 crystals with such strongly damped phonons, it was typically a factor of 1.4 from the measured value, and mostly too low."}, "notes": ["The conductivity is a mean over directions, for the perfect lattice as it is at 0 K, whether or not that survives to this temperature.", "The force constants were fitted to the forces in 170 randomly displaced supercells, with Born charges found by perturbation theory with r²SCAN.", "The strongest bonds set the cubic forces' share, which says little of a loosely held atom.", "The carriers' medians are weighted by the heat that each mode carries, and that of the free path needn't be the product of the other two. These medians follow whichever modes still carry the heat, so more scattering can raise them.", "Branches are counted from the lowest at each wavevector.", "The phonons' mesh has 1,089 wavevectors, and a listed mode's share of the heat is that of all its equivalent wavevectors together. The modes nearest Γ also stand for the longer waves that the mesh misses, so their shares, and those of the lowest frequencies, depend on the mesh. The four-phonon rates are sampled at random, so the lifetime and share of a mode that is scattered mostly that way can be far off.", "Tunnelling between branches is in the conductivity, and is left out of the shares of the heat and of the medians.", "The grains' walls are taken to scatter every phonon. The values by axis within one grain have the bulk crystal's tunnelling.", "Wavevectors q are in the reciprocal axes of the conventional cell.", "The values leave out spin–orbit coupling.", "The remaining notes are on the crystal's structure and ground state.", "In our tests on compounds of Rh, Ir, Pd, Pt or Au with oxygen or a halogen, the gap in r²SCAN was typically 30 to 50% narrower than HSE06's, which may itself be too wide.", "With spin–orbit coupling a gap in r²SCAN is usually too narrow, so it needn't be nearer the real one than the gap without."], "caution": "Some of these results are doubtful; see the notes after them.", "structure": {"cell": {"a": 4.97, "c": 13.79}, "sites": [["Zn", "3a", 0, 0, 0], ["Pt", "3b", 0, 0, 0.5], ["F", "18f", 0.0084, 0.3555, 0.2489]], "relaxed_in": "r²SCAN", "starting_structure": "a measured one from the Crystallography Open Database"}, "values": {"conductivity_W_per_m_K": 3.3, "conductivity_by_axis_W_per_m_K": {"a": 2.9, "b": 2.9, "c": 4.1}, "isotopically_pure_conductivity_W_per_m_K": 3.3, "conductivity_in_100_nm_grains_W_per_m_K": 2.9, "conductivity_by_axis_within_one_100_nm_grain_W_per_m_K": {"a": 2.6, "b": 2.6, "c": 3.5}, "frequency_below_which_heat_is_carried_in_100_nm_grains_cm-1": {"50%": 61, "90%": 154}, "percent_of_heat_by_the_lowest_three_branches_in_100_nm_grains": 84, "lattice_thermal_diffusivity_mm2_per_s": 1.0, "isochoric_heat_capacity_MJ_per_m3_K": 3.19, "heat_carriers": {"median_free_path_nm": 10, "median_speed_km_per_s": 2.5, "median_lifetime_ps": 4.0, "percent_of_heat_capacity_that_carries_half_the_heat": 2.1}, "frequency_below_which_heat_is_carried_cm-1": {"50%": 58, "90%": 141}, "percent_of_heat_by_frequency_cm-1": {"0 to 25": 15, "25 to 50": 27, "50 to 75": 30, "75 to 100": 13, "100 to 125": 3, "125 to 150": 3, "150 to 175": 2, "175 to 200": 1, "200 to 225": 0, "225 to 250": 1, "over 250": 4}, "percent_of_heat_by_branch": {"1": 35, "2": 31, "3": 21, "4": 1, "5": 1, "6": 3, "7 to 24": 8}, "modes_that_carry_the_most_heat": [{"branch": 2, "at": "q = (1/11, 0, 0)", "equivalent_wavevectors": 6, "frequency_cm-1": 16, "speed_km_per_s": 3.1, "lifetime_ps": 28, "percent_of_heat": 3.6}, {"branch": 3, "at": "q = (1/11, 0, 0)", "equivalent_wavevectors": 6, "frequency_cm-1": 25, "speed_km_per_s": 4.1, "lifetime_ps": 12, "percent_of_heat": 2.6}, {"branch": 1, "at": "q = (1/11, 0, 0)", "equivalent_wavevectors": 6, "frequency_cm-1": 15, "speed_km_per_s": 2.5, "lifetime_ps": 28, "percent_of_heat": 2.4}, {"branch": 2, "at": "q = (0, 1/11, 1/3)", "equivalent_wavevectors": 6, "frequency_cm-1": 20, "speed_km_per_s": 2.6, "lifetime_ps": 24, "percent_of_heat": 2.1}, {"branch": 1, "at": "q = (0, 1/11, 1/3)", "equivalent_wavevectors": 6, "frequency_cm-1": 19, "speed_km_per_s": 2.2, "lifetime_ps": 20, "percent_of_heat": 1.3}, {"branch": 3, "at": "q = (1/11, 0, 1/3)", "equivalent_wavevectors": 6, "frequency_cm-1": 41, "speed_km_per_s": 3.8, "lifetime_ps": 6.5, "percent_of_heat": 1.2}, {"branch": 1, "at": "q = (1/11, 0, 1/3)", "equivalent_wavevectors": 6, "frequency_cm-1": 17, "speed_km_per_s": 1.7, "lifetime_ps": 32, "percent_of_heat": 1.2}, {"branch": 2, "at": "q = (1/11, 1/11, 1/3)", "equivalent_wavevectors": 6, "frequency_cm-1": 31, "speed_km_per_s": 3.0, "lifetime_ps": 12, "percent_of_heat": 1.1}], "heat_capacity_weighted_anharmonic_linewidth_percent_of_frequency": 6.3, "cubic_forces_at_classical_thermal_displacements_percent_of_harmonic": 24, "four_phonon_percent_of_heat_carrying_phonons_scattering": 17, "tunnelling_percent_of_conductivity": 13}, "ground_state": {"method": "r²SCAN", "program": "dft", "energy_above_hull_meV_per_atom": 0, "magnetic_order": "none"}, "notes_on_the_results": {"notes": ["The conductivity would be 19% higher without four-phonon scattering, and unchanged in the relaxation-time approximation.", "Our own correction for the longest sound waves, which phono3py's mesh samples poorly, gives 7% of the conductivity.", "Tunnelling isn't calculated again for the mean values without four-phonon scattering, with one isotope of each element and in grains, but is held at 0.43 W/(m K).", "By the fitted force constants, the lowest optical mode at Γ is 142 cm⁻¹, with 100% of its kinetic energy on F; and the lowest mode of the waves that double the cell, at q = (0, 1/2, 1), is 61 cm⁻¹, with 56% of its kinetic energy on Pt, 24% on F and 19% on Zn.", "At 600 K its phonons are strongly damped. Heat then also shifts their frequencies, which is left out, and can change the value by a third or more.", "A separate calculation of its harmonic spectrum, by frozen waves, found no imaginary mode at its own wavevectors."]}, "run_times": {"this_property": ["Drawing of randomly displaced supercells: 1 s on 4 vCPUs (AMD EPYC).", "r²SCAN single point, 174 runs: from 7 s (24 atoms, 9 k-points) to 24 s (40 atoms, 12 k-points) on 4 vCPUs (AMD EPYC), summing to 44 min.", "r²SCAN DFPT permittivity and Born charges with their ground state (8 atoms, 196 k-points, further k-points of its own for the field's response): 9 s on 16 vCPUs (AMD EPYC).", "phono3py and FourPhonon, phonon Boltzmann transport with three-phonon scattering and randomly sampled four-phonon processes, after a fit of force constants to given forces (8 atoms, 1,089 three-phonon q-points): 3.6 min on 16 vCPUs (AMD EPYC).", "Together these used 4.0 vCPU-hours."]}}